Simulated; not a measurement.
{"formula": "Fe4Rh3Pd", "space_group": "P4/mmm", "property": "relaxed structure and formation energy", "method": {"name": "r²SCAN", "program": "dft", "known_error": "On magnetic metals in our tests, it missed measured formation enthalpies by 0.08 eV per atom and volumes by 2% on average. Its competing phases and elements may have used any of our builds. Put on one zero, their energies agreed within 0.13 meV per atom in nine of ten, but about one magnetic run in fifty ended in another state."}, "notes": ["A learned potential took the relaxation's first steps, and DFT finished it. No distortion of lower symmetry was looked for, except any that an order of spins or orbitals brings, so the crystal may be unstable against one.", "The hull is built from a list of measured and predicted phases of these elements, in the same method. Most of those were relaxed by a learned potential and then loosely by DFT, which in a few left the potential's cell as it was.", "In our tests the cohesive energies of 22 transition metals missed by 0.4 eV per atom on average, and a compound carries its elements' errors in proportion.", "The states at the Fermi level are averaged over about 0.1 eV.", "A label such as Rh1 counts that element's sites, in the structure's order.", "The formation energy is relative to ferromagnetic bcc Fe, fcc Rh and fcc Pd (ferromagnetic in r²SCAN, unlike the real metal; the moments lower that metal by about 10 meV per Pd atom).", "Our list of phases has no other structure of this formula, so none was compared.", "r²SCAN puts the magnetic metals Cr, Fe and Co too low in energy beside many of their compounds, so one that has been made can seem unstable, most of all where that element is among its competing phases. In our tests, the formation energies of CoSb, Co₂P, Zr₂Co, HfCo₂, FeGe, FeSi and Cr₃Si lay about 0.1 to 0.2 eV per atom above measured ones, but those of Pt's alloys with Cr or Fe (CrPt₃, FePt, FePt₃ and Fe₃Pt) lay about as far below.", "The calculation leaves out spin–orbit coupling, which is strong on Rh, and can change or remove the moments, and with them the order and any gap.", "r²SCAN can give a metal moments that are too large, or that the real one lacks, and can choose the wrong order."], "values": {"formation_energy_eV_per_atom": -0.171, "energy_above_hull_meV_per_atom": 45, "cohesive_energy_eV_per_atom": 5.06, "band_gap_eV": 0.0, "states_at_fermi_level_per_eV_per_atom": 0.73, "unenhanced_sommerfeld_coefficient_mJ_per_K2_per_mol_of_atoms": 1.71, "density_g_per_cm3": 9.79, "volume_Å3_per_atom": 13.54, "magnetic_order": "ferromagnetic", "kind_of_order_is_decided_in_this_method": true, "net_moment_μB_per_formula_unit": 16.55, "dimensions_of_bonding": 3, "is_polar": false, "nearest_neighbours_Å": {"Fe–Rh": 2.59, "Fe–Pd": 2.61}, "neighbours": {"Fe": "6 Rh (4 at 2.59 and 2 at 2.61 Å), 2 Pd at 2.61 Å and 6 Fe (1 at 2.93, 1 at 2.98 and 4 at 3.03 Å)", "Rh1": "8 Fe at 2.59 Å and 6 Rh (2 at 2.96 and 4 at 3.03 Å)", "Rh2": "8 Fe at 2.61 Å, 2 Rh at 2.96 Å and 4 Pd at 3.03 Å", "Rh3": "8 Fe at 2.59 Å, 2 Pd at 2.96 Å and 4 Rh at 3.03 Å", "Pd": "8 Fe at 2.61 Å and 6 Rh (2 at 2.96 and 4 at 3.03 Å)"}, "lowest_mixture_of_other_formulas": [{"formula": "Fe9Rh7", "space_group": "Pm-3m", "share_of_atoms": 0.5, "formation_energy_eV_per_atom": -0.226, "structure_is_by_analogy": true}, {"formula": "FeRh", "space_group": "Pm-3m", "share_of_atoms": 0.312, "formation_energy_eV_per_atom": -0.235, "structure_is_from": "the Materials Project"}, {"formula": "FePd2", "space_group": "I4/mmm", "share_of_atoms": 0.188, "formation_energy_eV_per_atom": -0.161, "structure_is_from": "Alexandria"}], "energy_above_that_mixture_meV_per_atom": 45}, "structure": {"cell": {"a": 4.279, "c": 5.913}, "sites": [["Fe", "4i", 0, 0.5, 0.2479], ["Rh", "1a", 0, 0, 0], ["Rh", "1b", 0, 0, 0.5], ["Rh", "1c", 0.5, 0.5, 0], ["Pd", "1d", 0.5, 0.5, 0.5]], "relaxed_in": "r²SCAN", "before_relaxation": {"source": "a calculated one from the Alexandria database", "space_group": "Pmma", "cell": {"a": 8.657, "b": 5.814, "c": 4.368}, "sites": [["Fe", "4g", 0, 0.2492, 0], ["Fe", "4k", 0.25, 0.2476, 0.4395], ["Rh", "2c", 0, 0, 0.5], ["Rh", "2e", 0.25, 0, 0.9468], ["Rh", "2f", 0.25, 0.5, 0.94], ["Pd", "2d", 0, 0.5, 0.5]]}}, "notes_on_the_results": {"notes": ["The crystal's relaxation began in space group Pmma with 16 atoms in the primitive cell, and ended within 0.03 Å of the higher symmetry of space group P4/mmm."]}, "run_times": {"relaxation_and_ground_state": ["The learned potential PET-OMat, first guess at the structure, which DFT may not use (16 atoms): 11 s on 4 vCPUs (AMD EPYC).", "r²SCAN single point, 4 runs: from 22 s (16 atoms, 140 k-points, light settings) to 38 s (8 atoms, 768 k-points, spin-polarised) on 4 vCPUs (Intel Xeon), summing to 2.2 min.", "r²SCAN single point, 39 runs (spin-polarised, light settings): from 12 s (16 atoms, 140 k-points) to 1.9 min (32 atoms, 80 k-points) on 16 vCPUs, summing to 27 min.", "r²SCAN relaxation, 10 runs (spin-polarised): from 46 s (16 atoms, 200 k-points, 5 steps) to 3.5 min (32 atoms, 108 k-points, 6 steps) on 16 vCPUs (Intel Xeon), summing to 16 min.", "r²SCAN single point with band energies (8 atoms, 768 k-points, bands at 207 k-points, spin-polarised): 18 s on 16 vCPUs (Intel Xeon).", "Together these used 12 vCPU-hours."]}}